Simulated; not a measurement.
{"formula": "Pd3Au7", "space_group": "C2/m", "property": "optical response and colour of a metal", "method": {"name": "r²SCAN", "program": "dft", "known_error": "In our tests on 21 metals, its reflectance near 633 nm missed the measured one by 4 percentage points in the median, but by 19 to 28 in copper, TiN and AuAl₂, and in an earlier test by 38 in VN."}, "notes": ["The spectrum is that of independent particles, without local fields or spin–orbit coupling. The free electrons' damping isn't calculated, but taken as 0.1 eV. The transitions between bands are smeared by 0.1 eV, and their lifetimes, which would smooth peaks and dips, are left out.", "A reflectance is a flat surface's at normal incidence, and the colour is that of its mirror reflection in daylight. They and ε are means over polarisations. The film is free-standing and has that mean ε, and the sunlight is AM1.5G. The sphere is far smaller than the wavelength, and a value for a range is a mean over photon energy.", "r²SCAN puts the filled d bands of Au too high, so any transitions from them begin too low, in a true metal by some tenths of an eV.", "The lowest plasmon is taken as the first energy at which ε₁ rises through zero with an ε₂ under 2, or under 5 if that zero is sharp. The strongest peak of energy loss can lie far higher. Over 8 eV ε₁ often grazes zero, so the plasmon can be many eV wide, and another zero could have counted. Its energy hasn't been tested against measurement."], "values": {"unscreened_plasma_energy_of_free_electrons_eV": 6.41, "least_unscreened_plasma_energy_over_polarisations_eV": 6.07, "polarisation_of_plasmon_and_onset": "in the direction in which the crystal conducts best", "lowest_plasmon_eV": 23.35, "interband_onset_eV": null, "reflectance_percent": {"450 nm": 53, "550 nm": 55, "633 nm": 60, "650 nm": 61}, "permittivity_at_633_nm": {"ε1": -7.0, "ε2": 15}, "interband_ε2": {"0.5 eV": 67, "0.75 eV": 17, "1 eV": 18, "1.25 eV": 20, "1.5 eV": 18, "2 eV": 14, "3 eV": 11, "5 eV": 5.0}, "plasmonic_quality_−ε1/ε2_at_633_nm": 0.47, "colour_CIELAB": {"L*": 80, "a*": 2, "b*": 3, "C*": 4}, "sunlight_absorbed_by_an_opaque_piece_percent": 34, "daylight_through_a_10_nm_film_percent": 30, "width_of_hyperbolic_range_eV": 0.0, "absorption_of_a_small_sphere_in_water_um2_per_um3": {"400 to 700 nm": 20, "700 to 1350 nm": 5.4}, "mean_interband_ε2_from_800_to_2500_nm": 22}, "structure": {"cell": {"a": 14.585, "b": 4.098, "c": 5.718, "beta": 102.4}, "sites": [["Pd", "2a", 0, 0, 0], ["Pd", "4i", 0.2001, 0, 0.6028], ["Au", "2c", 0, 0, 0.5], ["Au", "4i", 0.2002, 0, 0.1056], ["Au", "4i", 0.398, 0, 0.6958], ["Au", "4i", 0.4002, 0, 0.1972]], "relaxed_in": "r²SCAN", "starting_structure": "a calculated one from the Alexandria database"}, "ground_state": {"method": "r²SCAN", "program": "dft", "energy_above_hull_meV_per_atom": 5, "magnetic_order": "none"}, "notes_on_the_results": {"notes": ["The free electrons' plasma energy is 6.41 eV (6.9 at 35° from c, 6.2 along b and 6.1 at 47° from a). The plasmon is given for light polarised in the direction in which the crystal conducts best. That polarisation's ε₁ first rises through zero at 5.47 eV, but with an ε₂ of 4.6 that is too damped to count as a plasmon. With such a loss a zero counts only if its width is under a fifth of its energy, and this one's width is more than that energy. The lowest zero that is sharp, or has little loss, is the plasmon at 23.35 eV.", "For light polarised in the direction in which the crystal conducts best, the ε₂ of the transitions between bands is already over 1 at 0.3 eV, the lowest energy that is looked at, so no onset is given. A clear window, in which it stays under 1 just above the plasmon, is looked for only where the plasmon lies under 5 eV.", "The absorption of a small sphere of it in water has no strong, clear peak between 0.5 and 5 eV, but rises to 79 μm² per μm³ by 5 eV. The sphere's plasmon needs ε₁ near −3.5 and a small ε₂.", "From 5.37 eV to 5.48 eV, ε₁ is negative for one polarisation and positive for another. But to count as hyperbolic it has to be larger in size than ε₂ in both, and no such range is 0.05 eV wide. Within that stretch it comes nearest at 5.42 eV, where ε is −0.09 + 4.6i along b and 0.09 + 4.7i nearly perpendicular to the bc plane."]}, "run_times": {"this_property": ["r²SCAN single point with independent-particle optics (10 atoms, 405 k-points, 160 bands, k·p interpolation between the k-points): 77 s on 16 vCPUs (AMD EPYC)."]}}